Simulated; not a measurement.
{"material": "amorphous Mg₀.₆Y₀.₄O₁.₀₃N₀.₁₁ on GaN", "family": "amorphous insulators on GaN and silicon carbide", "design": {"channel": "GaN", "host": "Mg", "guest": "Y", "share": 0.4, "nitrogen": 0.1}, "what": "one periodic stack of partly crystallised Mg₀.₆Y₀.₄O₁.₀₃N₀.₁₁ and GaN(0001), with two interfaces", "formula": "Ga120Mg34Y23H18N127O67", "method": "Quenched from the melt with the learned potential PET-MAD, and partly relaxed in r²SCAN with the channel's inner planes held. The barriers use this stack's line-up, HSE06 edges for the channel, and dielectric-dependent PBE0 edges for the vibrating glass. The channel is two mirrored halves, whose backs are capped with hydrogen and face each other across a gap.", "check_against_measurements": {"summary": "Barriers for holes were compared with 18 photoemission values from three groups, mostly of simple oxides on GaN. A change of insulator within one group's values was 0.63 eV off, against 1.03 eV for predicting no change, but among the metal oxides alone it was hardly better than predicting no change. Barriers for electrons failed the same check (1.6 eV off, no better than no change), and oxynitrides, the interface's own dipole and the other properties are unchecked.", "properties": {"barrier for holes": {"bar": "missed, with an error in a change of 0.63 eV, where 0.5 was allowed and predicting no change gives 1.03", "least_change_taken_as_resolved": "0.65 eV"}}, "failed": {"barrier for electrons": "an error in a change of 1.63 eV, against a bar of 0.50 and 1.60 for predicting no change"}}, "known_limit": "Against 12 measured cases on GaN and SiC, ten of this method's conduction edges were within about 0.8 eV, as often high as low. MgO's was about 3 eV too low, and that of an oxide of Al and Ti 1.5 eV too high. So a change in the barrier for electrons between insulators was no better than predicting none.", "caveats": ["By our own rule, a cell is partly crystallised if its cations' strongest Bragg peak is over half a perfect crystal's. Glassy ones have 0.15 to 0.4 of it, and some lie between.", "The hybrid's gaps of these glasses can miss those of real films by about 2 eV either way. Silica's is 9.9 eV against a measured 8.9 (Afanas'ev and Stesmans, 2000), and MgO's barriers on GaN are 2.3 eV for holes and 0.1 for electrons, against a measured 1.2 and 2.8 (Supardan and colleagues, 2019)."], "why_null": "On GaN, this method put the conduction edge about 3 eV too low for MgO, and 1.5 eV too high for an oxide of Al and Ti, so it gives no barrier for electrons for insulators like those.", "against_photoemission": "This very pair wasn't compared. In the check's MgO on GaN, the insulator's conduction edge over the channel's valence edge is 2.91 eV below one group's measured value, and the barrier for holes is 1.12 eV above one group's measured value. Nitrogen moves the valence edge, and this design may miss by another amount.", "quench_ps": 13.8, "partly_crystallised": true, "strongest_bragg_peak_of_the_cations": 0.587, "barriers_ev": {"electrons": null, "holes": 0.436}, "r2scan_gap_at_one_k_point_ev": 1.802, "largest_force_left_ev_angstrom": 0.072, "structure_from_learned_potential": {"lattice_angstrom": [[9.567, 5.524, 0.0], [-9.567, 5.524, 0.0], [0.0, 0.0, 47.544]], "sites_fractional": [["Ga", 0.9989, 0.5022, 0.5887], ["Ga", 0.1683, 0.836, 0.5907], ["Ga", 0.0055, 0.0074, 0.5913], ["Ga", 0.1677, 0.3398, 0.5881], ["Ga", 0.335, 0.6681, 0.5913], ["Ga", 0.3379, 0.1712, 0.5884], ["Ga", 0.5, 0.5011, 0.5926], ["Ga", 0.6694, 0.8313, 0.5934], ["Ga", 0.4997, 0.0014, 0.5898], ["Ga", 0.6616, 0.3329, 0.5879], ["Ga", 0.8328, 0.6707, 0.5818], ["Ga", 0.8303, 0.1614, 0.5925], ["N", 0.1676, 0.6685, 0.577], ["N", 0.3328, 0.0008, 0.5762], ["N", 0.1691, 0.1711, 0.5762], ["N", 0.3371, 0.5049, 0.5765], ["N", 0.5028, 0.8344, 0.5778], ["N", 0.4998, 0.3387, 0.5753], ["N", 0.6638, 0.6655, 0.5762], ["N", 0.8347, 0.9978, 0.5773], ["N", 0.6672, 0.1674, 0.5764], ["N", 0.8326, 0.5023, 0.5758], ["N", 0.0022, 0.8379, 0.577], ["N", 0.9959, 0.3333, 0.5767], ["Ga", 0.1678, 0.6672, 0.5358], ["Ga", 0.334, 0.0003, 0.5354], ["Ga", 0.1669, 0.1671, 0.5354], ["Ga", 0.3344, 0.5011, 0.5357], ["Ga", 0.5007, 0.8334, 0.5364], ["Ga", 0.4996, 0.3347, 0.535], ["Ga", 0.6633, 0.6665, 0.535], ["Ga", 0.833, 0.9995, 0.5364], ["Ga", 0.6672, 0.1659, 0.5356], ["Ga", 0.8332, 0.4986, 0.5342], ["Ga", 0.0027, 0.8365, 0.5348], ["Ga", 0.9986, 0.332, 0.5356], ["N", 0.0, 0.5, 0.522], ["N", 0.1667, 0.8333, 0.522], ["N", 0.0, 0.0, 0.522], ["N", 0.1667, 0.3333, 0.522], ["N", 0.3333, 0.6667, 0.522], ["N", 0.3333, 0.1667, 0.522], ["N", 0.5, 0.5, 0.522], ["N", 0.6667, 0.8333, 0.522], ["N", 0.5, 0.0, 0.522], ["N", 0.6667, 0.3333, 0.522], ["N", 0.8333, 0.6667, 0.522], ["N", 0.8333, 0.1667, 0.522], ["Ga", 0.0, 0.5, 0.4809], ["Ga", 0.1667, 0.8333, 0.4809], ["Ga", 0.0, 0.0, 0.4809], ["Ga", 0.1667, 0.3333, 0.4809], ["Ga", 0.3333, 0.6667, 0.4809], ["Ga", 0.3333, 0.1667, 0.4809], ["Ga", 0.5, 0.5, 0.4809], ["Ga", 0.6667, 0.8333, 0.4809], ["Ga", 0.5, 0.0, 0.4809], ["Ga", 0.6667, 0.3333, 0.4809], ["Ga", 0.8333, 0.6667, 0.4809], ["Ga", 0.8333, 0.1667, 0.4809], ["N", 0.1667, 0.6667, 0.4674], ["N", 0.3333, 1.0, 0.4674], ["N", 0.1667, 0.1667, 0.4674], ["N", 0.3333, 0.5, 0.4674], ["N", 0.5, 0.8333, 0.4674], ["N", 0.5, 0.3333, 0.4674], ["N", 0.6667, 0.6667, 0.4674], ["N", 0.8333, 1.0, 0.4674], ["N", 0.6667, 0.1667, 0.4674], ["N", 0.8333, 0.5, 0.4674], ["N", 0.0, 0.8333, 0.4674], ["N", 1.0, 0.3333, 0.4674], ["Ga", 0.1667, 0.6667, 0.4263], ["Ga", 0.3333, 1.0, 0.4263], ["Ga", 0.1667, 0.1667, 0.4263], ["Ga", 0.3333, 0.5, 0.4263], ["Ga", 0.5, 0.8333, 0.4263], ["Ga", 0.5, 0.3333, 0.4263], ["Ga", 0.6667, 0.6667, 0.4263], ["Ga", 0.8333, 1.0, 0.4263], ["Ga", 0.6667, 0.1667, 0.4263], ["Ga", 0.8333, 0.5, 0.4263], ["Ga", 0.0, 0.8333, 0.4263], ["Ga", 1.0, 0.3333, 0.4263], ["N", 0.0, 0.5, 0.4128], ["N", 0.1667, 0.8333, 0.4128], ["N", 0.0, 0.0, 0.4128], ["N", 0.1667, 0.3333, 0.4128], ["N", 0.3333, 0.6667, 0.4128], ["N", 0.3333, 0.1667, 0.4128], ["N", 0.5, 0.5, 0.4128], ["N", 0.6667, 0.8333, 0.4128], ["N", 0.5, 0.0, 0.4128], ["N", 0.6667, 0.3333, 0.4128], ["N", 0.8333, 0.6667, 0.4128], ["N", 0.8333, 0.1667, 0.4128], ["Ga", 0.0, 0.5, 0.3716], ["Ga", 0.1667, 0.8333, 0.3716], ["Ga", 0.0, 0.0, 0.3716], ["Ga", 0.1667, 0.3333, 0.3716], ["Ga", 0.3333, 0.6667, 0.3716], ["Ga", 0.3333, 0.1667, 0.3716], ["Ga", 0.5, 0.5, 0.3716], ["Ga", 0.6667, 0.8333, 0.3716], ["Ga", 0.5, 0.0, 0.3716], ["Ga", 0.6667, 0.3333, 0.3716], ["Ga", 0.8333, 0.6667, 0.3716], ["Ga", 0.8333, 0.1667, 0.3716], ["N", 0.1667, 0.6667, 0.3582], ["N", 0.3333, 1.0, 0.3582], ["N", 0.1667, 0.1667, 0.3582], ["N", 0.3333, 0.5, 0.3582], ["N", 0.5, 0.8333, 0.3582], ["N", 0.5, 0.3333, 0.3582], ["N", 0.6667, 0.6667, 0.3582], ["N", 0.8333, 1.0, 0.3582], ["N", 0.6667, 0.1667, 0.3582], ["N", 0.8333, 0.5, 0.3582], ["N", 0.0, 0.8333, 0.3582], ["N", 1.0, 0.3333, 0.3582], ["H", 0.3333, 1.0, 0.3367], ["H", 0.1667, 0.1667, 0.3367], ["H", 0.3333, 0.5, 0.3367], ["H", 0.5, 0.8333, 0.3367], ["H", 0.6667, 0.6667, 0.3367], ["H", 0.6667, 0.1667, 0.3367], ["H", 0.8333, 0.5, 0.3367], ["H", 0.0, 0.8333, 0.3367], ["H", 1.0, 0.3333, 0.3367], ["Ga", 0.0061, 0.5029, 0.0031], ["Ga", 0.1732, 0.8373, 0.9997], ["Ga", 0.0051, 0.9998, 0.9997], ["Ga", 0.1733, 0.3336, 0.9998], ["Ga", 0.3415, 0.6666, 0.9996], ["Ga", 0.3411, 0.1679, 0.9999], ["Ga", 0.5024, 0.4964, 0.9992], ["Ga", 0.6721, 0.8347, 0.9995], ["Ga", 0.5037, 0.9975, 0.9994], ["Ga", 0.6698, 0.3331, 0.0006], ["Ga", 0.8421, 0.6681, 0.0004], ["Ga", 0.8357, 0.1658, 0.0003], ["N", 0.1756, 0.6712, 0.0136], ["N", 0.3394, 0.0012, 0.0135], ["N", 0.1717, 0.1663, 0.0131], ["N", 0.3379, 0.4993, 0.0134], ["N", 0.5059, 0.8332, 0.0135], ["N", 0.5043, 0.3339, 0.014], ["N", 0.6711, 0.666, 0.0123], ["N", 0.8386, 0.0005, 0.0132], ["N", 0.6694, 0.1653, 0.0134], ["N", 0.8365, 0.5, 0.0143], ["N", 0.0059, 0.835, 0.0137], ["N", 0.0046, 0.3322, 0.0134], ["Ga", 0.1689, 0.6683, 0.0547], ["Ga", 0.3344, 0.0003, 0.0544], ["Ga", 0.1674, 0.1666, 0.0543], ["Ga", 0.334, 0.5, 0.0545], ["Ga", 0.5007, 0.8335, 0.0545], ["Ga", 0.5004, 0.3335, 0.0547], ["Ga", 0.667, 0.6664, 0.054], ["Ga", 0.834, 0.9998, 0.0544], ["Ga", 0.6667, 0.1662, 0.0545], ["Ga", 0.833, 0.4999, 0.0551], ["Ga", 0.0009, 0.8337, 0.0547], ["Ga", 0.0007, 0.3325, 0.0547], ["N", 0.0, 0.5, 0.0681], ["N", 0.1667, 0.8333, 0.0681], ["N", 0.0, 0.0, 0.0681], ["N", 0.1667, 0.3333, 0.0681], ["N", 0.3333, 0.6667, 0.0681], ["N", 0.3333, 0.1667, 0.0681], ["N", 0.5, 0.5, 0.0681], ["N", 0.6667, 0.8333, 0.0681], ["N", 0.5, 0.0, 0.0681], ["N", 0.6667, 0.3333, 0.0681], ["N", 0.8333, 0.6667, 0.0681], ["N", 0.8333, 0.1667, 0.0681], ["Ga", 0.0, 0.5, 0.1093], ["Ga", 0.1667, 0.8333, 0.1093], ["Ga", 0.0, 0.0, 0.1093], ["Ga", 0.1667, 0.3333, 0.1093], ["Ga", 0.3333, 0.6667, 0.1093], ["Ga", 0.3333, 0.1667, 0.1093], ["Ga", 0.5, 0.5, 0.1093], ["Ga", 0.6667, 0.8333, 0.1093], ["Ga", 0.5, 0.0, 0.1093], ["Ga", 0.6667, 0.3333, 0.1093], ["Ga", 0.8333, 0.6667, 0.1093], ["Ga", 0.8333, 0.1667, 0.1093], ["N", 0.1667, 0.6667, 0.1227], ["N", 0.3333, 1.0, 0.1227], ["N", 0.1667, 0.1667, 0.1227], ["N", 0.3333, 0.5, 0.1227], ["N", 0.5, 0.8333, 0.1227], ["N", 0.5, 0.3333, 0.1227], ["N", 0.6667, 0.6667, 0.1227], ["N", 0.8333, 1.0, 0.1227], ["N", 0.6667, 0.1667, 0.1227], ["N", 0.8333, 0.5, 0.1227], ["N", 0.0, 0.8333, 0.1227], ["N", 1.0, 0.3333, 0.1227], ["Ga", 0.1667, 0.6667, 0.1639], ["Ga", 0.3333, 1.0, 0.1639], ["Ga", 0.1667, 0.1667, 0.1639], ["Ga", 0.3333, 0.5, 0.1639], ["Ga", 0.5, 0.8333, 0.1639], ["Ga", 0.5, 0.3333, 0.1639], ["Ga", 0.6667, 0.6667, 0.1639], ["Ga", 0.8333, 1.0, 0.1639], ["Ga", 0.6667, 0.1667, 0.1639], ["Ga", 0.8333, 0.5, 0.1639], ["Ga", 0.0, 0.8333, 0.1639], ["Ga", 1.0, 0.3333, 0.1639], ["N", 0.0, 0.5, 0.1773], ["N", 0.1667, 0.8333, 0.1773], ["N", 0.0, 0.0, 0.1773], ["N", 0.1667, 0.3333, 0.1773], ["N", 0.3333, 0.6667, 0.1773], ["N", 0.3333, 0.1667, 0.1773], ["N", 0.5, 0.5, 0.1773], ["N", 0.6667, 0.8333, 0.1773], ["N", 0.5, 0.0, 0.1773], ["N", 0.6667, 0.3333, 0.1773], ["N", 0.8333, 0.6667, 0.1773], ["N", 0.8333, 0.1667, 0.1773], ["Ga", 0.0, 0.5, 0.2185], ["Ga", 0.1667, 0.8333, 0.2185], ["Ga", 0.0, 0.0, 0.2185], ["Ga", 0.1667, 0.3333, 0.2185], ["Ga", 0.3333, 0.6667, 0.2185], ["Ga", 0.3333, 0.1667, 0.2185], ["Ga", 0.5, 0.5, 0.2185], ["Ga", 0.6667, 0.8333, 0.2185], ["Ga", 0.5, 0.0, 0.2185], ["Ga", 0.6667, 0.3333, 0.2185], ["Ga", 0.8333, 0.6667, 0.2185], ["Ga", 0.8333, 0.1667, 0.2185], ["N", 0.1667, 0.6667, 0.232], ["N", 0.3333, 1.0, 0.232], ["N", 0.1667, 0.1667, 0.232], ["N", 0.3333, 0.5, 0.232], ["N", 0.5, 0.8333, 0.232], ["N", 0.5, 0.3333, 0.232], ["N", 0.6667, 0.6667, 0.232], ["N", 0.8333, 1.0, 0.232], ["N", 0.6667, 0.1667, 0.232], ["N", 0.8333, 0.5, 0.232], ["N", 0.0, 0.8333, 0.232], ["N", 1.0, 0.3333, 0.232], ["H", 0.3333, 1.0, 0.2534], ["H", 0.1667, 0.1667, 0.2534], ["H", 0.3333, 0.5, 0.2534], ["H", 0.5, 0.8333, 0.2534], ["H", 0.6667, 0.6667, 0.2534], ["H", 0.6667, 0.1667, 0.2534], ["H", 0.8333, 0.5, 0.2534], ["H", 0.0, 0.8333, 0.2534], ["H", 1.0, 0.3333, 0.2534], ["O", 0.8043, 0.4536, 0.8117], ["Mg", 0.508, 0.7695, 0.7154], ["Mg", 0.5046, 0.3488, 0.6535], ["O", 0.3295, 0.6646, 0.6305], ["Mg", 0.5153, 0.2451, 0.7223], ["Mg", 0.0049, 0.343, 0.9483], ["O", 0.6867, 0.5015, 0.6743], ["N", 0.6619, 0.9703, 0.6948], ["O", 0.2782, 0.7175, 0.8112], ["Mg", 0.1809, 0.1645, 0.9451], ["Y", 0.6686, 0.7973, 0.8783], ["O", 0.5134, 0.6645, 0.9095], ["O", 0.6781, 0.839, 0.9602], ["O", 0.4957, 0.0085, 0.629], ["O", 0.9103, 0.4076, 0.8598], ["O", 0.1897, 0.4047, 0.7378], ["O", 0.1727, 0.9363, 0.7785], ["Y", 0.1545, 0.6727, 0.6559], ["O", 0.3539, 0.6641, 0.9607], ["Mg", 0.0142, 0.8389, 0.9381], ["Mg", 0.3454, 0.0119, 0.9403], ["Y", 0.0449, 0.3684, 0.8868], ["Mg", 0.4447, 0.1608, 0.8457], ["Mg", 0.6586, 0.1827, 0.6438], ["O", 0.6715, 0.3328, 0.9618], ["O", 0.2053, 0.514, 0.9136], ["N", 0.8203, 0.1478, 0.6318], ["Y", 0.8548, 0.0148, 0.9325], ["Y", 0.1183, 0.8437, 0.8754], ["O", 0.22, 0.5163, 0.8544], ["Y", 0.5919, 0.5845, 0.7565], ["O", 0.1491, 0.1821, 0.7755], ["O", 0.0606, 0.9894, 0.8566], ["N", 0.7219, 0.3012, 0.7324], ["Mg", 0.3434, 0.4871, 0.9374], ["N", 0.6452, 0.8055, 0.7476], ["Mg", 0.0274, 0.266, 0.7666], ["O", 0.3462, 0.1704, 0.961], ["O", 0.8358, 0.1705, 0.9607], ["Y", 0.6387, 0.0374, 0.7543], ["Mg", 0.3433, 0.9223, 0.7106], ["O", 0.3501, 0.1836, 0.627], ["Y", 0.8475, 0.9739, 0.6532], ["Y", 0.2008, 0.0685, 0.7414], ["Mg", 0.8394, 0.4892, 0.9452], ["O", 0.4892, 0.8084, 0.8572], ["O", 0.5953, 0.1114, 0.8443], ["Mg", 0.8645, 0.5044, 0.891], ["O", 0.3498, 0.8204, 0.9098], ["O", 0.9975, 0.6287, 0.6932], ["O", 0.8334, 0.8146, 0.6836], ["O", 0.4983, 0.5016, 0.6311], ["O", 0.9643, 0.9028, 0.7372], ["O", 0.0148, 0.41, 0.7871], ["O", 0.4982, 0.4831, 0.96], ["Y", 0.8522, 0.4481, 0.7688], ["Mg", 0.8016, 0.4606, 0.701], ["O", 0.8595, 0.6696, 0.9613], ["Mg", 0.6646, 0.1685, 0.9433], ["O", 0.324, 0.9627, 0.8544], ["O", 0.1915, 0.9647, 0.6982], ["O", 0.1716, 0.3297, 0.9602], ["O", 0.3151, 0.3185, 0.6725], ["Mg", 0.3039, 0.3684, 0.767], ["Mg", 0.4807, 0.4073, 0.8264], ["O", 0.5034, 0.956, 0.789], ["O", 0.1668, 0.8387, 0.6292], ["O", 0.6689, 0.9753, 0.9081], ["Mg", 0.5558, 0.4592, 0.883], ["Y", 0.0586, 0.5414, 0.8256], ["O", 0.5145, 0.1527, 0.916], ["Y", 0.2073, 0.1687, 0.8829], ["O", 0.9938, 0.6917, 0.8425], ["Mg", 0.3364, 0.5033, 0.6516], ["O", 0.6526, 0.3383, 0.626], ["Mg", 0.8288, 0.9183, 0.7707], ["O", 0.7867, 0.6131, 0.7707], ["Mg", 0.3473, 0.6585, 0.8875], ["Mg", 0.8051, 0.4756, 0.6474], ["O", 0.0113, 0.9994, 0.9603], ["Mg", 0.5084, 0.3172, 0.9373], ["Mg", 0.6958, 0.1723, 0.6976], ["O", 0.1654, 0.4957, 0.6795], ["Y", 0.1225, 0.0399, 0.8132], ["Y", 0.5135, 0.0061, 0.8865], ["O", 0.0087, 0.506, 0.9645], ["O", 0.0444, 0.1874, 0.907], ["Y", 0.3196, 0.0181, 0.6559], ["O", 0.8122, 0.3314, 0.6727], ["O", 0.4031, 0.0556, 0.7404], ["O", 0.7005, 0.4944, 0.9119], ["O", 0.1706, 0.3539, 0.6269], ["Mg", 0.4514, 0.9216, 0.8288], ["O", 0.8345, 0.8288, 0.9105], ["O", 0.0384, 0.034, 0.6299], ["Mg", 0.648, 0.6521, 0.6639], ["O", 0.0553, 0.6537, 0.756], ["Y", 0.2906, 0.828, 0.7731], ["O", 0.505, 0.9919, 0.9604], ["O", 0.1826, 0.0075, 0.9128], ["O", 0.1793, 0.8482, 0.9605], ["O", 0.8955, 0.3745, 0.917], ["Y", 0.6799, 0.6562, 0.9386], ["Mg", 0.5107, 0.831, 0.9404], ["N", 0.6748, 0.8079, 0.6322], ["O", 0.3359, 0.8408, 0.6752], ["Y", 0.4101, 0.6269, 0.826], ["Y", 0.1402, 0.5657, 0.7232], ["N", 0.4514, 0.5043, 0.7926], ["O", 0.3093, 0.2209, 0.8363], ["N", 0.6038, 0.6148, 0.8485], ["O", 0.4172, 0.3501, 0.7347], ["O", 0.517, 0.1691, 0.68], ["O", 0.4713, 0.6263, 0.6859], ["O", 0.3353, 0.7602, 0.7313], ["Y", 0.5147, 0.8473, 0.6539], ["Mg", 0.993, 0.81, 0.7006], ["Y", 0.176, 0.6707, 0.9382], ["Mg", 0.9774, 0.7796, 0.7673], ["Mg", 0.7302, 0.3098, 0.8408], ["Mg", 0.2016, 0.2095, 0.6413], ["O", 0.5856, 0.3537, 0.8525], ["O", 0.908, 0.8601, 0.8001], ["Y", 0.9909, 0.3387, 0.6511], ["Y", 0.7991, 0.6488, 0.8219], ["Mg", 0.7902, 0.8964, 0.7159], ["O", 0.9798, 0.509, 0.6281], ["Mg", 0.3256, 0.4185, 0.7062], ["O", 0.8486, 0.0996, 0.7628], ["O", 0.3797, 0.3445, 0.9073], ["O", 0.0162, 0.6817, 0.9096]]}, "structure_after_r2scan": {"lattice_angstrom": [[9.567, 5.524, 0.0], [-9.567, 5.524, 0.0], [0.0, 0.0, 47.544]], "sites_fractional": [["Ga", 0.9965, 0.5003, 0.5893], ["Ga", 0.1656, 0.834, 0.5911], ["Ga", 0.0037, 0.0059, 0.5908], ["Ga", 0.1649, 0.3395, 0.5883], ["Ga", 0.332, 0.6666, 0.5915], ["Ga", 0.3365, 0.1699, 0.5886], ["Ga", 0.4977, 0.4993, 0.5926], ["Ga", 0.6662, 0.8295, 0.5932], ["Ga", 0.4969, 0.9997, 0.5905], ["Ga", 0.6597, 0.3315, 0.5882], ["Ga", 0.8309, 0.6697, 0.5822], ["Ga", 0.8281, 0.1596, 0.5928], ["N", 0.1648, 0.6668, 0.5772], ["N", 0.3306, 0.9992, 0.5765], ["N", 0.1682, 0.1714, 0.5764], ["N", 0.3351, 0.504, 0.5767], ["N", 0.4996, 0.8333, 0.5779], ["N", 0.4981, 0.3373, 0.5755], ["N", 0.6615, 0.6636, 0.5762], ["N", 0.8329, 0.9965, 0.5772], ["N", 0.6645, 0.1656, 0.5767], ["N", 0.8308, 0.501, 0.5761], ["N", 0.0007, 0.8366, 0.5769], ["N", 0.9934, 0.3323, 0.5768], ["Ga", 0.1674, 0.6669, 0.536], ["Ga", 0.3338, 0.0001, 0.5356], ["Ga", 0.1669, 0.1674, 0.5355], ["Ga", 0.3342, 0.5011, 0.5359], ["Ga", 0.5002, 0.8334, 0.5365], ["Ga", 0.4994, 0.3345, 0.5352], ["Ga", 0.6631, 0.6663, 0.5351], ["Ga", 0.8329, 0.9995, 0.5365], ["Ga", 0.6667, 0.1655, 0.5359], ["Ga", 0.8331, 0.4985, 0.5345], ["Ga", 0.0025, 0.8362, 0.535], ["Ga", 0.9983, 0.3321, 0.5358], ["N", 0.0, 0.5, 0.522], ["N", 0.1667, 0.8333, 0.522], ["N", 0.0, 0.0, 0.522], ["N", 0.1667, 0.3333, 0.522], ["N", 0.3333, 0.6667, 0.522], ["N", 0.3333, 0.1667, 0.522], ["N", 0.5, 0.5, 0.522], ["N", 0.6667, 0.8333, 0.522], ["N", 0.5, 0.0, 0.522], ["N", 0.6667, 0.3333, 0.522], ["N", 0.8333, 0.6667, 0.522], ["N", 0.8333, 0.1667, 0.522], ["Ga", 0.0, 0.5, 0.4809], ["Ga", 0.1667, 0.8333, 0.4809], ["Ga", 0.0, 0.0, 0.4809], ["Ga", 0.1667, 0.3333, 0.4809], ["Ga", 0.3333, 0.6667, 0.4809], ["Ga", 0.3333, 0.1667, 0.4809], ["Ga", 0.5, 0.5, 0.4809], ["Ga", 0.6667, 0.8333, 0.4809], ["Ga", 0.5, 0.0, 0.4809], ["Ga", 0.6667, 0.3333, 0.4809], ["Ga", 0.8333, 0.6667, 0.4809], ["Ga", 0.8333, 0.1667, 0.4809], ["N", 0.1667, 0.6667, 0.4674], ["N", 0.3333, 1.0, 0.4674], ["N", 0.1667, 0.1667, 0.4674], ["N", 0.3333, 0.5, 0.4674], ["N", 0.5, 0.8333, 0.4674], ["N", 0.5, 0.3333, 0.4674], ["N", 0.6667, 0.6667, 0.4674], ["N", 0.8333, 1.0, 0.4674], ["N", 0.6667, 0.1667, 0.4674], ["N", 0.8333, 0.5, 0.4674], ["N", 0.0, 0.8333, 0.4674], ["N", 1.0, 0.3333, 0.4674], ["Ga", 0.1667, 0.6667, 0.4263], ["Ga", 0.3333, 1.0, 0.4263], ["Ga", 0.1667, 0.1667, 0.4263], ["Ga", 0.3333, 0.5, 0.4263], ["Ga", 0.5, 0.8333, 0.4263], ["Ga", 0.5, 0.3333, 0.4263], ["Ga", 0.6667, 0.6667, 0.4263], ["Ga", 0.8333, 1.0, 0.4263], ["Ga", 0.6667, 0.1667, 0.4263], ["Ga", 0.8333, 0.5, 0.4263], ["Ga", 0.0, 0.8333, 0.4263], ["Ga", 1.0, 0.3333, 0.4263], ["N", 0.0, 0.5, 0.4128], ["N", 0.1667, 0.8333, 0.4128], ["N", 0.0, 0.0, 0.4128], ["N", 0.1667, 0.3333, 0.4128], ["N", 0.3333, 0.6667, 0.4128], ["N", 0.3333, 0.1667, 0.4128], ["N", 0.5, 0.5, 0.4128], ["N", 0.6667, 0.8333, 0.4128], ["N", 0.5, 0.0, 0.4128], ["N", 0.6667, 0.3333, 0.4128], ["N", 0.8333, 0.6667, 0.4128], ["N", 0.8333, 0.1667, 0.4128], ["Ga", 0.0, 0.5, 0.3716], ["Ga", 0.1667, 0.8333, 0.3716], ["Ga", 0.0, 0.0, 0.3716], ["Ga", 0.1667, 0.3333, 0.3716], ["Ga", 0.3333, 0.6667, 0.3716], ["Ga", 0.3333, 0.1667, 0.3716], ["Ga", 0.5, 0.5, 0.3716], ["Ga", 0.6667, 0.8333, 0.3716], ["Ga", 0.5, 0.0, 0.3716], ["Ga", 0.6667, 0.3333, 0.3716], ["Ga", 0.8333, 0.6667, 0.3716], ["Ga", 0.8333, 0.1667, 0.3716], ["N", 0.1667, 0.6667, 0.3582], ["N", 0.3333, 1.0, 0.3582], ["N", 0.1667, 0.1667, 0.3582], ["N", 0.3333, 0.5, 0.3582], ["N", 0.5, 0.8333, 0.3582], ["N", 0.5, 0.3333, 0.3582], ["N", 0.6667, 0.6667, 0.3582], ["N", 0.8333, 1.0, 0.3582], ["N", 0.6667, 0.1667, 0.3582], ["N", 0.8333, 0.5, 0.3582], ["N", 0.0, 0.8333, 0.3582], ["N", 1.0, 0.3333, 0.3582], ["H", 0.3333, 1.0, 0.3367], ["H", 0.1667, 0.1667, 0.3367], ["H", 0.3333, 0.5, 0.3367], ["H", 0.5, 0.8333, 0.3367], ["H", 0.6667, 0.6667, 0.3367], ["H", 0.6667, 0.1667, 0.3367], ["H", 0.8333, 0.5, 0.3367], ["H", 0.0, 0.8333, 0.3367], ["H", 1.0, 0.3333, 0.3367], ["Ga", 0.0015, 0.5012, 0.0029], ["Ga", 0.17, 0.8367, 0.0004], ["Ga", 0.0007, 0.9988, 0.9999], ["Ga", 0.1695, 0.3329, 0.0], ["Ga", 0.3379, 0.6657, 0.9998], ["Ga", 0.337, 0.1672, 0.9999], ["Ga", 0.4986, 0.4954, 0.9991], ["Ga", 0.668, 0.8336, 0.9994], ["Ga", 0.5008, 0.9977, 0.9994], ["Ga", 0.6668, 0.3327, 0.0001], ["Ga", 0.8372, 0.6664, 0.0005], ["Ga", 0.8323, 0.1653, 0.0], ["N", 0.1717, 0.6697, 0.0136], ["N", 0.3368, 0.0011, 0.0136], ["N", 0.1681, 0.1654, 0.0132], ["N", 0.335, 0.4985, 0.0135], ["N", 0.5027, 0.8329, 0.0135], ["N", 0.5014, 0.333, 0.0138], ["N", 0.6672, 0.6651, 0.0124], ["N", 0.8346, 0.9997, 0.0131], ["N", 0.6669, 0.1656, 0.0134], ["N", 0.8328, 0.4991, 0.0143], ["N", 0.002, 0.8338, 0.0137], ["N", 0.0012, 0.3313, 0.0136], ["Ga", 0.1682, 0.6679, 0.0546], ["Ga", 0.3342, 0.0005, 0.0544], ["Ga", 0.167, 0.1665, 0.0543], ["Ga", 0.3337, 0.4999, 0.0544], ["Ga", 0.5005, 0.8336, 0.0543], ["Ga", 0.5001, 0.3335, 0.0545], ["Ga", 0.6663, 0.6663, 0.0539], ["Ga", 0.8334, 0.9999, 0.0543], ["Ga", 0.6664, 0.1664, 0.0543], ["Ga", 0.8325, 0.4997, 0.0549], ["Ga", 0.0004, 0.8335, 0.0546], ["Ga", 0.0002, 0.3324, 0.0546], ["N", 0.0, 0.5, 0.0681], ["N", 0.1667, 0.8333, 0.0681], ["N", 0.0, 0.0, 0.0681], ["N", 0.1667, 0.3333, 0.0681], ["N", 0.3333, 0.6667, 0.0681], ["N", 0.3333, 0.1667, 0.0681], ["N", 0.5, 0.5, 0.0681], ["N", 0.6667, 0.8333, 0.0681], ["N", 0.5, 0.0, 0.0681], ["N", 0.6667, 0.3333, 0.0681], ["N", 0.8333, 0.6667, 0.0681], ["N", 0.8333, 0.1667, 0.0681], ["Ga", 0.0, 0.5, 0.1093], ["Ga", 0.1667, 0.8333, 0.1093], ["Ga", 0.0, 0.0, 0.1093], ["Ga", 0.1667, 0.3333, 0.1093], ["Ga", 0.3333, 0.6667, 0.1093], ["Ga", 0.3333, 0.1667, 0.1093], ["Ga", 0.5, 0.5, 0.1093], ["Ga", 0.6667, 0.8333, 0.1093], ["Ga", 0.5, 0.0, 0.1093], ["Ga", 0.6667, 0.3333, 0.1093], ["Ga", 0.8333, 0.6667, 0.1093], ["Ga", 0.8333, 0.1667, 0.1093], ["N", 0.1667, 0.6667, 0.1227], ["N", 0.3333, 1.0, 0.1227], ["N", 0.1667, 0.1667, 0.1227], ["N", 0.3333, 0.5, 0.1227], ["N", 0.5, 0.8333, 0.1227], ["N", 0.5, 0.3333, 0.1227], ["N", 0.6667, 0.6667, 0.1227], ["N", 0.8333, 1.0, 0.1227], ["N", 0.6667, 0.1667, 0.1227], ["N", 0.8333, 0.5, 0.1227], ["N", 0.0, 0.8333, 0.1227], ["N", 1.0, 0.3333, 0.1227], ["Ga", 0.1667, 0.6667, 0.1639], ["Ga", 0.3333, 1.0, 0.1639], ["Ga", 0.1667, 0.1667, 0.1639], ["Ga", 0.3333, 0.5, 0.1639], ["Ga", 0.5, 0.8333, 0.1639], ["Ga", 0.5, 0.3333, 0.1639], ["Ga", 0.6667, 0.6667, 0.1639], ["Ga", 0.8333, 1.0, 0.1639], ["Ga", 0.6667, 0.1667, 0.1639], ["Ga", 0.8333, 0.5, 0.1639], ["Ga", 0.0, 0.8333, 0.1639], ["Ga", 1.0, 0.3333, 0.1639], ["N", 0.0, 0.5, 0.1773], ["N", 0.1667, 0.8333, 0.1773], ["N", 0.0, 0.0, 0.1773], ["N", 0.1667, 0.3333, 0.1773], ["N", 0.3333, 0.6667, 0.1773], ["N", 0.3333, 0.1667, 0.1773], ["N", 0.5, 0.5, 0.1773], ["N", 0.6667, 0.8333, 0.1773], ["N", 0.5, 0.0, 0.1773], ["N", 0.6667, 0.3333, 0.1773], ["N", 0.8333, 0.6667, 0.1773], ["N", 0.8333, 0.1667, 0.1773], ["Ga", 0.0, 0.5, 0.2185], ["Ga", 0.1667, 0.8333, 0.2185], ["Ga", 0.0, 0.0, 0.2185], ["Ga", 0.1667, 0.3333, 0.2185], ["Ga", 0.3333, 0.6667, 0.2185], ["Ga", 0.3333, 0.1667, 0.2185], ["Ga", 0.5, 0.5, 0.2185], ["Ga", 0.6667, 0.8333, 0.2185], ["Ga", 0.5, 0.0, 0.2185], ["Ga", 0.6667, 0.3333, 0.2185], ["Ga", 0.8333, 0.6667, 0.2185], ["Ga", 0.8333, 0.1667, 0.2185], ["N", 0.1667, 0.6667, 0.232], ["N", 0.3333, 1.0, 0.232], ["N", 0.1667, 0.1667, 0.232], ["N", 0.3333, 0.5, 0.232], ["N", 0.5, 0.8333, 0.232], ["N", 0.5, 0.3333, 0.232], ["N", 0.6667, 0.6667, 0.232], ["N", 0.8333, 1.0, 0.232], ["N", 0.6667, 0.1667, 0.232], ["N", 0.8333, 0.5, 0.232], ["N", 0.0, 0.8333, 0.232], ["N", 1.0, 0.3333, 0.232], ["H", 0.3333, 1.0, 0.2534], ["H", 0.1667, 0.1667, 0.2534], ["H", 0.3333, 0.5, 0.2534], ["H", 0.5, 0.8333, 0.2534], ["H", 0.6667, 0.6667, 0.2534], ["H", 0.6667, 0.1667, 0.2534], ["H", 0.8333, 0.5, 0.2534], ["H", 0.0, 0.8333, 0.2534], ["H", 1.0, 0.3333, 0.2534], ["O", 0.7912, 0.4469, 0.8126], ["Mg", 0.485, 0.7589, 0.7152], ["Mg", 0.4976, 0.3426, 0.6538], ["O", 0.3217, 0.6609, 0.6308], ["Mg", 0.4917, 0.2352, 0.7228], ["Mg", 0.0005, 0.3411, 0.9472], ["O", 0.6784, 0.4991, 0.6739], ["N", 0.6416, 0.9654, 0.6971], ["O", 0.2437, 0.7087, 0.813], ["Mg", 0.1723, 0.1628, 0.9448], ["Y", 0.6508, 0.793, 0.8779], ["O", 0.5006, 0.6617, 0.91], ["O", 0.6712, 0.8359, 0.9602], ["O", 0.4886, 0.0044, 0.6297], ["O", 0.889, 0.3849, 0.8594], ["O", 0.1555, 0.3851, 0.738], ["O", 0.1495, 0.9244, 0.7798], ["Y", 0.1484, 0.668, 0.6565], ["O", 0.3473, 0.6627, 0.9611], ["Mg", 0.0087, 0.8366, 0.94], ["Mg", 0.3387, 0.0102, 0.9407], ["Y", 0.0301, 0.3608, 0.8867], ["Mg", 0.4214, 0.154, 0.8454], ["Mg", 0.6536, 0.1777, 0.6438], ["O", 0.667, 0.3333, 0.9613], ["O", 0.1912, 0.5078, 0.9143], ["N", 0.8156, 0.1447, 0.6321], ["Y", 0.8444, 0.0102, 0.9323], ["Y", 0.0898, 0.8383, 0.8772], ["O", 0.2011, 0.5093, 0.8545], ["Y", 0.5664, 0.5677, 0.7564], ["O", 0.1244, 0.1697, 0.7764], ["O", 0.0356, 0.9843, 0.8577], ["N", 0.7003, 0.2992, 0.7329], ["Mg", 0.3352, 0.4853, 0.9375], ["N", 0.6212, 0.7891, 0.7477], ["Mg", 0.9979, 0.2486, 0.7675], ["O", 0.3381, 0.1685, 0.9611], ["O", 0.8305, 0.169, 0.9605], ["Y", 0.612, 0.0132, 0.7548], ["Mg", 0.3202, 0.9101, 0.7114], ["O", 0.345, 0.1806, 0.6273], ["Y", 0.8432, 0.97, 0.652], ["Y", 0.1776, 0.0556, 0.7426], ["Mg", 0.8351, 0.4894, 0.9432], ["O", 0.4671, 0.8025, 0.8577], ["O", 0.568, 0.1016, 0.8438], ["Mg", 0.8595, 0.5147, 0.8878], ["O", 0.3402, 0.8176, 0.9108], ["O", 0.9844, 0.621, 0.6931], ["O", 0.8202, 0.8115, 0.6835], ["O", 0.4919, 0.4966, 0.6311], ["O", 0.9427, 0.8913, 0.7381], ["O", 0.9915, 0.3971, 0.7875], ["O", 0.492, 0.4819, 0.96], ["Y", 0.8293, 0.4379, 0.7694], ["Mg", 0.784, 0.4536, 0.7013], ["O", 0.8498, 0.6668, 0.9615], ["Mg", 0.66, 0.169, 0.9421], ["O", 0.2951, 0.9571, 0.8549], ["O", 0.1732, 0.9554, 0.6987], ["O", 0.1664, 0.3285, 0.9608], ["O", 0.3024, 0.3145, 0.6723], ["Mg", 0.2755, 0.3572, 0.7672], ["Mg", 0.4493, 0.4001, 0.8269], ["O", 0.4761, 0.9308, 0.7897], ["O", 0.1593, 0.8325, 0.6295], ["O", 0.6566, 0.9741, 0.9082], ["Mg", 0.5401, 0.4533, 0.8826], ["Y", 0.0299, 0.5254, 0.8262], ["O", 0.5038, 0.1499, 0.9158], ["Y", 0.1927, 0.1635, 0.8833], ["O", 0.9411, 0.6561, 0.8513], ["Mg", 0.3317, 0.5006, 0.6515], ["O", 0.6485, 0.3342, 0.6264], ["Mg", 0.805, 0.9007, 0.7713], ["O", 0.7602, 0.5998, 0.7719], ["Mg", 0.3324, 0.6523, 0.888], ["Mg", 0.7996, 0.4715, 0.6479], ["O", 0.0024, 0.9973, 0.9607], ["Mg", 0.5004, 0.3151, 0.9369], ["Mg", 0.6754, 0.1673, 0.6987], ["O", 0.1582, 0.488, 0.6812], ["Y", 0.0985, 0.0302, 0.8142], ["Y", 0.4971, 0.9999, 0.8865], ["O", 0.0004, 0.5015, 0.9645], ["O", 0.0356, 0.1862, 0.9087], ["Y", 0.3098, 0.0133, 0.6563], ["O", 0.8024, 0.3245, 0.6737], ["O", 0.3811, 0.0448, 0.7412], ["O", 0.6896, 0.4925, 0.9105], ["O", 0.1628, 0.3528, 0.6271], ["Mg", 0.42, 0.9108, 0.8294], ["O", 0.8197, 0.8255, 0.9093], ["O", 0.034, 0.03, 0.6295], ["Mg", 0.6382, 0.6472, 0.6626], ["O", 0.0311, 0.6426, 0.7567], ["Y", 0.2633, 0.8126, 0.7737], ["O", 0.5011, 0.993, 0.9606], ["O", 0.1682, 0.0031, 0.9134], ["O", 0.1748, 0.8476, 0.9614], ["O", 0.8865, 0.3728, 0.9165], ["Y", 0.6718, 0.6531, 0.9377], ["Mg", 0.5028, 0.8293, 0.9402], ["N", 0.6691, 0.8041, 0.6319], ["O", 0.3276, 0.8378, 0.6759], ["Y", 0.3871, 0.6246, 0.8256], ["Y", 0.1138, 0.5529, 0.724], ["N", 0.4242, 0.4957, 0.7925], ["O", 0.2841, 0.2134, 0.8369], ["N", 0.5753, 0.6063, 0.8489], ["O", 0.3868, 0.3365, 0.7348], ["O", 0.502, 0.17, 0.6805], ["O", 0.4655, 0.635, 0.6833], ["O", 0.3103, 0.7457, 0.7319], ["Y", 0.5067, 0.8401, 0.655], ["Mg", 0.9756, 0.801, 0.7006], ["Y", 0.1682, 0.6682, 0.9389], ["Mg", 0.9524, 0.7667, 0.7683], ["Mg", 0.7075, 0.2985, 0.8409], ["Mg", 0.1958, 0.2078, 0.6403], ["O", 0.5642, 0.3487, 0.8507], ["O", 0.8853, 0.8445, 0.8017], ["Y", 0.9833, 0.3335, 0.6524], ["Y", 0.7672, 0.6303, 0.8235], ["Mg", 0.7667, 0.8837, 0.7156], ["O", 0.9748, 0.5031, 0.6289], ["Mg", 0.2857, 0.3974, 0.706], ["O", 0.8193, 0.0816, 0.7661], ["O", 0.3665, 0.3386, 0.9075], ["O", 0.0045, 0.6792, 0.9121]]}, "definitions": "The barrier for holes is the channel's valence edge less the insulator's, and that for electrons is the insulator's conduction edge less the channel's. By our own rule, the glass's valence edge passes over one filled level for every 20 anions, which in oxides usually puts it 0.2 to 0.7 eV under the highest, and with nitrogen can put it further. Its conduction edge passes over up to as many empty levels that are spread over fewer than ten atoms.", "run_times": ["r²SCAN and HSE06 on the channel's crystal (4 atoms): 11 s on 16 vCPUs (Intel Xeon).", "melt, quench and vibrations of the glass with PET-MAD, 6 runs (118 atoms): 2,287 to 2,419 s each on 4 vCPUs (AMD EPYC).", "r²SCAN relaxation of the glass in the DFT code, 6 runs (118 atoms): 241 to 611 s each on 16 vCPUs (Intel Xeon).", "levels of the glass in the DFT code, once with HSE06 and twice with dielectric-dependent PBE0, 6 runs (118 atoms): 428 to 730 s each on 16 vCPUs (Intel Xeon).", "melt and quench of the insulator on the channel with PET-MAD, 10 runs (299 atoms): 1,150 to 1,683 s each on 16 vCPUs (AMD EPYC).", "r²SCAN relaxation of the stack in the DFT code, 10 runs (389 atoms): 443 to 1,243 s each on 16 vCPUs (Intel Xeon)."]}